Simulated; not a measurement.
{"formula": "CaTe", "space_group": "Fm-3m", "property": "the elastic constants, and the bulk, shear and Young's moduli", "method": {"name": "small strains, starting from the crystal as relaxed in PBE", "program": "our DFT code", "run_in": "PBE", "as_run": ["Our DFT code strained the relaxed crystal, in PBE."], "in_general": "The cell is strained slightly along each independent direction, its atoms are relaxed, and the elastic constants are read from the stresses, in the ground state's own method and magnetic order. The moduli are Hill's means for a dense polycrystal at 0 K. They say how a perfect crystal gives at first, and nothing of when it yields or breaks. Our DFT code, VASP or ABINIT gives the forces and stresses, and our own scripts fit the constants to them. Outside our DFT code they also relax the atoms, and they correct VASP's stress for its cutoff."}, "notes": ["Our DFT code strained the relaxed crystal, in PBE."], "values": {"bulk_modulus_in_GPa": 37, "shear_modulus_in_GPa": 24, "Young's_modulus_in_GPa": 58}, "structure": {"cell": {"a": 6.397}, "sites": [["Ca", "4a", 0, 0, 0], ["Te", "4b", 0.5, 0.5, 0.5]], "relaxed_in": "PBE", "starting_structure": "a measured one from the Crystallography Open Database"}, "notes_on_the_results": {"notes": ["Elastic constants in GPa (atoms relaxed under strains of about 1%): C₁₁ = 82.3, C₁₂ = 14.5, C₄₄ = 18.5.", "A polycrystal, by Hill's mean: bulk modulus 37.1 GPa, shear modulus 23.6 GPa, Young's modulus 58.4 GPa, Poisson's ratio 0.24."]}, "run_times": {"this_calculation": ["Our DFT code, PBE relaxation in a fixed cell for the elastic constants, 2 runs (2 atoms, 7×7×7 k-mesh, 1 step): 1 s each on 4 vCPUs (AMD EPYC)."]}}